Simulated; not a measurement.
{"title": "The residual resistivity of amorphous OsSi", "composition, at.%": {"Os": 50.0, "Si": 50.0}, "the perfect crystal": "OsSi (CsCl type), Pm-3m (221)", "series": ["The residual resistivity of amorphous Os–Si", "The residual resistivity of OsSi (CsCl type) as it loses its order", "The residual resistivity of amorphous silicides"], "method": "The Kubo–Greenwood formula, summed by our own script on the levels and velocities of plane-wave PAW DFT in VASP 6.6.1, in r²SCAN, PBEsol and LDA, all on structures that PBEsol relaxed at 400 eV on 2×2×2 k-points. Each method has one self-consistent run on each cell, on 8 other inequivalent k-points, at 400 eV, with a Gaussian smearing of 0.1 eV and the PBE PAW datasets Si and Os. The runs have no spin, and no moments were tried. A periodic cell conducts perfectly by itself, so each one's conductivity, as a mean over directions, was summed with an added scattering rate η of 0.1 to 0.5 eV (a Lorentzian's half width), and fitted to 1/(ρ + aη) + cη. The result is the cells' mean ρ, and the extrapolation is our own. The atoms are at rest, so it leaves out phonons, as well as grain boundaries, surfaces, spin–orbit coupling and localisation beyond the cell.", "structures found by": "Three glasses of 140 atoms in a cube were quenched on the learned potential PET-MAD-XS, which has no spin, with every mass set to 40 u. Each random packing was held at 4200 K for 4 ps, cooled to 1260 K at a fixed volume, in 20 ps, and then further at zero pressure. The learned potential PET-MAD relaxed its atoms, and PBEsol then relaxed those and its volume. That is a far faster quench than any real one, and a deposited film may be less dense, differently ordered, partly crystalline or of several phases.", "our tests": "We haven't tested the size of the glass's cell, or the speed of its quench.", "lab check": "This method missed its lab check on glasses. r²SCAN (or PBEsol, for one with moments) was off by a factor of 1.5 on average, where our limit for passing is 1.35, against the measured resistivities of 14 amorphous alloys of transition metals with Si, Al or N. It was too low for 12 of them, and sevenfold too low for the richest in Si. It also put two of Ti with Si in the wrong order, among three pairs that differ only in composition. All were of two elements, only one had N, and none had Cu, Ru, Rh, Ir, B, C, O or two transition metals.", "doubts": ["Some of these results are doubtful; see the notes after them."], "results": {"r²SCAN": {"the residual resistivity, in µΩ·cm": 388, "the same from each cell alone, µΩ·cm": [366, 376, 423], "the same from η of 0.2 to 0.6 eV, µΩ·cm": 392, "states at the Fermi level, per eV and atom": 0.38, "the perfect crystal's states there": 0.14, "energy over the perfect crystal, eV per atom": 0.257}, "PBEsol": {"the residual resistivity, in µΩ·cm": 358, "the same from each cell alone, µΩ·cm": [345, 345, 385], "the same from η of 0.2 to 0.6 eV, µΩ·cm": 359, "states at the Fermi level, per eV and atom": 0.42, "the perfect crystal's states there": 0.16, "energy over the perfect crystal, eV per atom": 0.283}, "LDA": {"the residual resistivity, in µΩ·cm": 351, "the same from each cell alone, µΩ·cm": [339, 339, 376], "the same from η of 0.2 to 0.6 eV, µΩ·cm": 352, "states at the Fermi level, per eV and atom": 0.42, "the perfect crystal's states there": 0.16, "energy over the perfect crystal, eV per atom": 0.274}}, "the methods' range, as % of their mean": 10, "each element's rough share of the states at the Fermi level within the atoms' spheres, in r²SCAN, %": {"Os": 92, "Si": 8}, "the relaxed cells, in PBEsol": {"density, g/cm³": 12.8, "the perfect crystal's density, g/cm³": 14.3, "swelling over the perfect crystal with as many atoms, % by volume (unsure by 0.5 points or more)": 11.5, "shortest and typical distance from an atom of the first element to the nearest of the second, Å": {"Os–Os": [2.37, 2.75], "Os–Si": [2.27, 2.37], "Si–Si": [2.35, 2.58]}}, "the first cell": {"vectors, Å": [[12.551, 0.0, 0.0], [0.0, 12.551, 0.0], [0.0, 0.0, 12.551]], "atoms, Å": [["Si", 10.33, 7.69, 9.7], ["Si", 10.77, 0.09, 1.98], ["Si", 10.68, 2.88, 1.66], ["Si", 5.66, 7.26, 0.97], ["Si", 7.83, 5.78, 4.42], ["Si", 9.73, 12.53, 11.81], ["Si", 7.98, 0.25, 6.12], ["Si", 5.6, 12.18, 8.95], ["Si", 9.41, 7.29, 2.8], ["Si", 7.9, 5.13, 10.94], ["Si", 3.35, 8.59, 0.79], ["Si", 6.91, 3.43, 9.25], ["Si", 8.72, 8.77, 11.75], ["Si", 8.01, 2.99, 7.01], ["Si", 4.62, 2.61, 5.35], ["Si", 7.41, 7.52, 9.15], ["Si", 7.46, 12.28, 10.66], ["Si", 11.49, 8.71, 11.95], ["Si", 11.0, 2.89, 9.57], ["Si", 11.76, 7.97, 4.53], ["Si", 6.55, 10.04, 7.54], ["Si", 5.72, 10.46, 0.91], ["Si", 3.06, 10.17, 3.29], ["Si", 3.6, 6.48, 8.85], ["Si", 1.14, 7.39, 7.84], ["Si", 2.64, 1.11, 5.15], ["Si", 11.23, 10.07, 8.14], ["Si", 4.53, 0.87, 12.24], ["Si", 9.44, 10.66, 1.79], ["Si", 1.72, 10.18, 11.19], ["Si", 8.84, 11.13, 8.47], ["Si", 7.03, 8.47, 3.94], ["Si", 7.22, 5.49, 7.71], ["Si", 4.65, 4.38, 7.65], ["Si", 4.86, 4.31, 2.89], ["Si", 6.76, 2.43, 12.48], ["Si", 12.4, 3.66, 7.29], ["Si", 1.03, 11.8, 5.93], ["Si", 1.67, 9.2, 5.05], ["Si", 1.42, 7.25, 1.92], ["Si", 0.07, 0.95, 8.73], ["Si", 4.83, 6.91, 6.11], ["Si", 4.94, 8.98, 10.67], ["Si", 11.98, 5.79, 1.22], ["Si", 7.82, 5.97, 1.31], ["Si", 4.2, 0.26, 2.29], ["Si", 3.99, 2.25, 9.11], ["Si", 12.42, 0.46, 11.64], ["Si", 5.48, 10.83, 4.51], ["Si", 2.22, 11.89, 9.06], ["Si", 9.3, 8.64, 6.32], ["Si", 11.24, 8.85, 1.79], ["Si", 2.33, 5.03, 3.33], ["Si", 3.42, 4.09, 0.36], ["Si", 10.0, 11.24, 5.52], ["Si", 11.46, 4.29, 4.53], ["Si", 2.11, 2.27, 11.1], ["Si", 10.24, 4.77, 6.88], ["Si", 5.17, 3.81, 11.04], ["Si", 0.33, 10.61, 3.11], ["Si", 1.43, 6.3, 5.67], ["Si", 10.35, 1.52, 5.09], ["Si", 1.56, 7.86, 11.69], ["Si", 3.52, 8.9, 6.54], ["Si", 0.74, 3.33, 0.4], ["Si", 10.29, 4.61, 11.2], ["Si", 0.67, 2.09, 3.85], ["Si", 8.65, 2.26, 3.15], ["Si", 6.76, 0.39, 2.8], ["Si", 1.05, 11.87, 0.88], ["Os", 12.07, 10.07, 5.32], ["Os", 2.29, 12.47, 11.44], ["Os", 10.09, 10.14, 10.3], ["Os", 1.43, 9.76, 7.42], ["Os", 5.68, 5.63, 9.55], ["Os", 3.07, 4.37, 10.19], ["Os", 5.19, 11.34, 11.25], ["Os", 10.91, 2.27, 11.93], ["Os", 7.22, 7.39, 6.06], ["Os", 9.95, 6.53, 5.06], ["Os", 0.17, 6.11, 3.61], ["Os", 0.39, 3.92, 10.65], ["Os", 7.13, 10.63, 2.81], ["Os", 3.38, 10.97, 0.92], ["Os", 2.96, 7.39, 4.23], ["Os", 1.36, 6.25, 9.94], ["Os", 8.98, 12.37, 3.69], ["Os", 9.16, 3.69, 4.95], ["Os", 9.9, 6.95, 0.51], ["Os", 11.94, 0.09, 4.18], ["Os", 3.97, 10.67, 8.16], ["Os", 5.79, 4.75, 0.57], ["Os", 7.81, 10.33, 5.54], ["Os", 0.08, 1.47, 1.7], ["Os", 5.2, 8.19, 8.14], ["Os", 6.4, 4.39, 5.74], ["Os", 8.68, 1.24, 1.06], ["Os", 3.7, 4.94, 5.47], ["Os", 5.73, 12.16, 6.57], ["Os", 7.88, 0.75, 8.49], ["Os", 9.74, 9.37, 3.76], ["Os", 5.51, 2.14, 1.93], ["Os", 10.4, 0.54, 9.54], ["Os", 3.66, 6.32, 1.8], ["Os", 0.01, 8.73, 9.7], ["Os", 11.75, 6.41, 11.2], ["Os", 0.94, 9.41, 0.97], ["Os", 9.17, 4.28, 9.01], ["Os", 6.98, 7.16, 11.56], ["Os", 11.53, 8.0, 7.08], ["Os", 1.71, 2.63, 8.64], ["Os", 7.19, 9.8, 9.93], ["Os", 1.15, 3.92, 5.22], ["Os", 5.78, 2.18, 7.44], ["Os", 0.64, 1.52, 6.43], ["Os", 1.97, 5.05, 7.65], ["Os", 7.33, 4.2, 2.82], ["Os", 3.31, 11.14, 5.58], ["Os", 1.57, 5.58, 12.52], ["Os", 4.07, 6.91, 11.69], ["Os", 8.54, 2.1, 10.8], ["Os", 6.87, 1.86, 4.77], ["Os", 12.55, 11.44, 9.89], ["Os", 3.12, 2.75, 3.46], ["Os", 5.87, 1.57, 10.34], ["Os", 11.27, 10.97, 0.19], ["Os", 11.42, 12.18, 7.09], ["Os", 8.68, 3.92, 0.36], ["Os", 7.95, 10.92, 12.53], ["Os", 2.77, 1.86, 0.95], ["Os", 3.27, 0.74, 7.37], ["Os", 2.03, 12.48, 3.07], ["Os", 4.92, 8.8, 2.7], ["Os", 10.16, 4.95, 2.6], ["Os", 9.28, 6.77, 7.85], ["Os", 10.22, 2.18, 7.32], ["Os", 7.69, 8.39, 1.51], ["Os", 2.81, 8.63, 9.61], ["Os", 11.76, 5.59, 8.6], ["Os", 5.48, 6.38, 3.88]]}, "notes_on_the_results": {"doubts": ["Above about 300 µΩ·cm, localisation and the functionals' too small gaps matter, so the true value may be far higher.", "A relaxation stopped early, with forces of up to 0.18 eV/Å and pressures of up to 0.2 GPa."]}, "run_times": ["melting and quenching, on the learned potential PET-MAD-XS, 3 runs (140 atoms): 739 to 1,014 s each on 4 vCPUs (Intel Xeon).", "relaxations with the learned potential PET-MAD, and not DFT, 4 runs (140 to 212 atoms): 20 to 59 s each on 4 vCPUs (AMD EPYC, Intel Xeon).", "PBEsol relaxation, in VASP, 7 runs (140 to 212 atoms): 717 to 2,183 s each on 32 vCPUs (AMD EPYC, Intel Xeon).", "r²SCAN single point with optical matrix elements, in VASP, 6 runs (140 to 212 atoms): 1,061 to 2,436 s each on 32 vCPUs (AMD EPYC, Intel Xeon).", "PBEsol single point with optical matrix elements, in VASP, 6 runs (140 to 212 atoms): 543 to 1,699 s each on 32 vCPUs (AMD EPYC, Intel Xeon).", "LDA single point with optical matrix elements, in VASP, 6 runs (140 to 212 atoms): 802 to 1,354 s each on 32 vCPUs (AMD EPYC, Intel Xeon)."]}